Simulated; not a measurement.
{"series": "On oxides, a metal atom takes 3 acnac", "what_changes": "the surface", "about": "These values are gathered from the members' own records, and the series may have further members that aren't given here. A pair of members is compared in the methods that have both. The methods disagree on it if two put it in opposite orders, each by more than any stated margin, and it's otherwise too close to tell if one is within that margin. Signs are counted likewise. A percentage is null where the mean size is within the margin. Agreement between methods doesn't show that they're right.", "quantities": [{"quantity": "the energy to take up the last ligand from its acid, in eV", "methods_and_checks": ["A model of a step in thermal atomic layer etching. Materials and reagents are varied systematically, so this pair needn't be a known or workable etch. Each value is the energy of its equation's right side less the left, so a large positive one is a very unfavourable step. What isn't in square brackets is a gas. Each gas is the one written molecule, though some would condense or form dimers, as those of Al and Ga do strongly. Plane-wave PAW DFT, with no zero-point terms. Learned potentials proposed the structures, r²SCAN+rVV10 converged them, and any other method is a single point on those. RPBE has no dispersion term, so can put a state that dispersion binds, as it does a large adsorbed molecule, far too high. This sort missed our check against whether acetylacetone etches oxide powders continuously, a little or not at all, which tests only an order. Over 9 cases, the energy of an atom's whole removal from one flat face in r²SCAN+rVV10 put 7 of 20 like pairs (35%) in the measured order, where the mark was 75% and chance gives 50%. So these energies alone don't tell which oxides an acid etches. No other acid was tested. Split afterwards, 4 of 6 pairs of one valence were right, but only 3 of the other 14. The likely reason is that these energies lack the entropy of the gas that is used up, and so favour a metal that takes more ligands. With two or more ligands on the atom, one search alone can miss a far lower form. "], "members": [{"member": "amorphous SiO₂ with 1.4 free OH per nm²", "note": "[Si with 2 acnac, 2 H] + Hacnac → [Si with 3 acnac, 3 H]. With 2 acnac, 1 of the surface's own O has changed site. That state's energy includes this, on which the methods can differ much. With 2 acnac, the Si atom has moved 2.9 Å from its site, and is already partly removed. On the surface SiC₁₅H₂₄N₃O₃ is held as a cation, with a Bader charge of +0.9. With 3 acnac, 1 proton lies under the surface, and no way there was calculated. So that state's energy isn't that of binding on top. With 3 acnac, 1 of the surface's own O has changed site. That state's energy includes this, on which the methods can differ much. With 3 acnac, the Si atom has moved 6.1 Å from its site, and is already partly removed. acnac is 4-iminopent-2-en-2-olate. The reacting Si is in a strained three-membered ring, so it's probably more reactive than most of a silica surface. The whole face can rebuild to a lower form. Its own record lists a doubt.", "r²SCAN+rVV10": -0.97, "HSE06-D3(BJ)": -1.04, "rev-vdW-DF2": -0.9, "RPBE": 0.2, "ωB97M-V": -1.04}, {"member": "bare amorphous Al₂O₃", "note": "[Al with 2 acnac, 2 H] + Hacnac → [Al with 3 acnac, 3 H]. With 3 acnac, the Al atom has moved 2.2 Å from its site. acnac is 4-iminopent-2-en-2-olate. By a learned potential, the surface with 2 acnac on its Al atom and 2 H on its O atoms is metastable by about 0.6 eV. Its own record lists a doubt.", "r²SCAN+rVV10": -1.28, "HSE06-D3(BJ)": -1.14, "rev-vdW-DF2": -1.22, "ωB97M-V": -1.4}, {"member": "bare amorphous HfO₂", "note": "[Hf with 2 acnac, 2 H] + Hacnac → [Hf with 3 acnac, 3 H]. With 3 acnac, the Hf atom has moved 2.9 Å from its site, and is already partly removed. acnac is 4-iminopent-2-en-2-olate. By a learned potential, the surface with 2 acnac on its Hf atom and 2 H on its O atoms is metastable by about 0.6 eV. Its own record lists a doubt.", "r²SCAN+rVV10": -1.09, "HSE06-D3(BJ)": -1.02, "rev-vdW-DF2": -1.0, "RPBE": -0.26, "ωB97M-V": -0.96}, {"member": "bare anatase TiO₂(101)", "note": "[Ti with 2 acnac, 2 H] + Hacnac → [Ti with 3 acnac, 3 H]. With 2 acnac, the Ti atom has moved 2.4 Å from its site, and is already partly removed. With 3 acnac, the Ti atom has moved 3.2 Å from its site, and is already partly removed. acnac is 4-iminopent-2-en-2-olate. By a learned potential, the surface with 3 acnac on its Ti atom and 3 H on its O atoms is metastable by about 1.1 eV. Its own record lists a doubt.", "r²SCAN+rVV10": -0.62, "HSE06-D3(BJ)": -0.6, "rev-vdW-DF2": -0.59, "RPBE": 0.07, "ωB97M-V": -0.67}, {"member": "bare bixbyite Y₂O₃(111)", "note": "One of its states wasn't found as a sound minimum, though it may have one."}, {"member": "bare hexagonal La₂O₃(0001)", "note": "[La with 2 acnac, 2 H] + Hacnac → [La with 3 acnac, 3 H]. With 3 acnac, 1 of the surface's own O has changed site. That state's energy includes this, on which the methods can differ much. With 3 acnac, a ligand is mainly bonded to a neighbouring La atom. acnac is 4-iminopent-2-en-2-olate. Its own record lists a doubt.", "r²SCAN+rVV10": -1.6, "HSE06-D3(BJ)": -1.72, "rev-vdW-DF2": -1.28, "RPBE": 0.12, "ωB97M-V": -1.86}, {"member": "bare monoclinic HfO₂(-111)", "note": "[Hf with 2 acnac, 2 H] + Hacnac → [Hf with 3 acnac, 3 H]. With 2 acnac, 1 of the surface's own O has changed site. That state's energy includes this, on which the methods can differ much. With 3 acnac, 1 proton lies under the surface, and no way there was calculated. So that state's energy isn't that of binding on top. acnac is 4-iminopent-2-en-2-olate. By a learned potential, the surface with 3 acnac on its Hf atom and 3 H on its O atoms is metastable by about 1.0 eV. Its own record lists a doubt.", "r²SCAN+rVV10": -0.42, "HSE06-D3(BJ)": -0.31, "rev-vdW-DF2": -0.28, "RPBE": 1.0, "ωB97M-V": -0.46}, {"member": "bare monoclinic ZrO₂(-111)", "note": "[Zr with 2 acnac, 2 H] + Hacnac → [Zr with 3 acnac, 3 H]. With 2 acnac, 1 of the surface's own O has changed site. That state's energy includes this, on which the methods can differ much. With 3 acnac, 1 proton lies under the surface, and no way there was calculated. So that state's energy isn't that of binding on top. acnac is 4-iminopent-2-en-2-olate. By a learned potential, the surface with 3 acnac on its Zr atom and 3 H on its O atoms is metastable by about 0.8 eV. Its own record lists a doubt.", "r²SCAN+rVV10": -0.58, "HSE06-D3(BJ)": -0.41, "rev-vdW-DF2": -0.41, "ωB97M-V": -0.6}, {"member": "bare rutile SnO₂(110)", "note": "[Sn with 2 acnac, 2 H] + Hacnac → [Sn with 3 acnac, 3 H]. With 2 acnac, 1 proton lies under the surface, and no way there was calculated. So that state's energy isn't that of binding on top. With 3 acnac, the Sn atom has moved 4.8 Å from its site, and is already partly removed. acnac is 4-iminopent-2-en-2-olate. By a learned potential, the surface with 2 acnac on its Sn atom and 2 H on its O atoms is metastable by about 2.0 eV. Its own record lists a doubt.", "r²SCAN+rVV10": -1.47, "HSE06-D3(BJ)": -1.6, "rev-vdW-DF2": -1.09, "RPBE": 0.07}, {"member": "bare rutile TiO₂(110)", "note": "[Ti with 2 acnac, 2 H] + Hacnac → [Ti with 3 acnac, 3 H]. With 2 acnac, the Ti atom has moved 4.7 Å from its site, and is already partly removed. With 3 acnac, the Ti atom has moved 6.2 Å from its site, and is already partly removed. acnac is 4-iminopent-2-en-2-olate. By a learned potential, the surface with 2 acnac on its Ti atom and 2 H on its O atoms is metastable by about 1.4 eV. Its own record lists a doubt.", "r²SCAN+rVV10": -1.03, "HSE06-D3(BJ)": -0.94, "rev-vdW-DF2": -0.74, "RPBE": 0.69, "ωB97M-V": -1.17}, {"member": "bare α-Al₂O₃(0001)", "note": "[Al with 2 acnac, 2 H] + Hacnac → [Al with 3 acnac, 3 H]. With 2 acnac, the Al atom has moved 3.0 Å from its site. With 3 acnac, the Al atom has moved 3.0 Å from its site. acnac is 4-iminopent-2-en-2-olate. By a learned potential, the surface with 2 acnac on its Al atom and 2 H on its O atoms is metastable by about 0.2 eV. Its own record lists a doubt.", "r²SCAN+rVV10": -2.7, "HSE06-D3(BJ)": -2.72, "rev-vdW-DF2": -2.42, "RPBE": -1.04, "ωB97M-V": -2.69}, {"member": "bare β-Ga₂O₃(010)", "note": "[Ga with 2 acnac, 2 H] + Hacnac → [Ga with 3 acnac, 3 H]. With 2 acnac, 1 of the surface's own O has changed site. That state's energy includes this, on which the methods can differ much. With 2 acnac, the Ga atom has moved 4.0 Å from its site, and is already partly removed. With 3 acnac, 1 of the surface's own O has changed site. That state's energy includes this, on which the methods can differ much. With 3 acnac, the Ga atom has moved 3.5 Å from its site, and is already partly removed. acnac is 4-iminopent-2-en-2-olate. The whole face can rebuild to a lower form. Its own record lists a doubt.", "r²SCAN+rVV10": -2.55, "HSE06-D3(BJ)": -2.39, "rev-vdW-DF2": -1.99, "RPBE": 0.55, "ωB97M-V": -2.68}]}, {"quantity": "the energy for the atom to leave with its ligands, in eV", "methods_and_checks": ["A model of a step in thermal atomic layer etching. Materials and reagents are varied systematically, so this pair needn't be a known or workable etch. Each value is the energy of its equation's right side less the left, so a large positive one is a very unfavourable step. What isn't in square brackets is a gas. Each gas is the one written molecule, though some would condense or form dimers, as those of Al and Ga do strongly. Plane-wave PAW DFT, with no zero-point terms. Learned potentials proposed the structures, r²SCAN+rVV10 converged them, and any other method is a single point on those. RPBE has no dispersion term, so can put a state that dispersion binds, as it does a large adsorbed molecule, far too high. This sort missed our check against whether acetylacetone etches oxide powders continuously, a little or not at all, which tests only an order. Over 9 cases, the energy of an atom's whole removal from one flat face in r²SCAN+rVV10 put 7 of 20 like pairs (35%) in the measured order, where the mark was 75% and chance gives 50%. So these energies alone don't tell which oxides an acid etches. No other acid was tested. Split afterwards, 4 of 6 pairs of one valence were right, but only 3 of the other 14. The likely reason is that these energies lack the entropy of the gas that is used up, and so favour a metal that takes more ligands. With two or more ligands on the atom, one search alone can miss a far lower form. "], "members": [{"member": "bare amorphous Al₂O₃", "note": "[Al with 3 acnac, 3 H] → [vacancy, 3 H] + Al(acnac)₃. With 3 acnac, the Al atom has moved 2.2 Å from its site. Around the vacancy, 1 of the surface's own O has changed site. That state's energy includes this, on which the methods can differ much. Its own record lists a doubt.", "r²SCAN+rVV10": 3.0, "HSE06-D3(BJ)": 3.08, "rev-vdW-DF2": 2.7, "RPBE": -0.31, "ωB97M-V": 3.27}, {"member": "bare bixbyite Y₂O₃(111)", "note": "One of its states wasn't found as a sound minimum, though it may have one."}, {"member": "bare hexagonal La₂O₃(0001)", "note": "[La with 3 acnac, 3 H] → [vacancy, 3 H] + La(acnac)₃. With 3 acnac, 1 of the surface's own O has changed site. That state's energy includes this, on which the methods can differ much. With 3 acnac, a ligand is mainly bonded to a neighbouring La atom. Its own record lists a doubt.", "r²SCAN+rVV10": 4.25, "HSE06-D3(BJ)": 4.77, "rev-vdW-DF2": 3.37, "RPBE": -1.16, "ωB97M-V": 4.54}, {"member": "bare α-Al₂O₃(0001)", "note": "[Al with 3 acnac, 3 H] → [vacancy, 3 H] + Al(acnac)₃. With 3 acnac, the Al atom has moved 3.0 Å from its site. Its own record lists a doubt.", "r²SCAN+rVV10": 5.98, "HSE06-D3(BJ)": 6.44, "rev-vdW-DF2": 5.46, "RPBE": 2.54, "ωB97M-V": 6.13}, {"member": "bare β-Ga₂O₃(010)", "note": "[Ga with 3 acnac, 3 H] → [vacancy, 3 H] + Ga(acnac)₃. With 3 acnac, 1 of the surface's own O has changed site. That state's energy includes this, on which the methods can differ much. With 3 acnac, the Ga atom has moved 3.5 Å from its site, and is already partly removed. Around the vacancy, 1 of the surface's own O has changed site. That state's energy includes this, on which the methods can differ much. The whole face can rebuild to a lower form. Its own record lists a doubt.", "r²SCAN+rVV10": 5.2, "HSE06-D3(BJ)": 5.17, "rev-vdW-DF2": 4.26, "RPBE": 0.3, "ωB97M-V": 5.42}], "agreement": {"margin": 0.03, "all methods but RPBE": {"on_each_member's_sign": {"agree": 4, "disagree": 0}, "on_each_pair's_order": {"agree": 6, "disagree": 0}}, "all methods": {"on_each_member's_sign": {"agree": 2, "disagree": 2}, "on_each_pair's_order": {"agree": 5, "disagree": 1}}, "HSE06-D3(BJ) against r²SCAN+rVV10": {"on_each_member's_sign": {"agree": 4, "disagree": 0}, "on_each_pair's_order": {"agree": 6, "disagree": 0}, "mean_difference": 0.257, "mean_absolute_difference_as_percent_of_the_mean_size": 5.9, "mean_absolute_difference_in_changes_between_members_as_percent_of_their_mean_size": 20.5}, "rev-vdW-DF2 against r²SCAN+rVV10": {"on_each_member's_sign": {"agree": 4, "disagree": 0}, "on_each_pair's_order": {"agree": 6, "disagree": 0}, "mean_difference": -0.66, "mean_absolute_difference_as_percent_of_the_mean_size": 14.3, "mean_absolute_difference_in_changes_between_members_as_percent_of_their_mean_size": 23.1}, "ωB97M-V against r²SCAN+rVV10": {"on_each_member's_sign": {"agree": 4, "disagree": 0}, "on_each_pair's_order": {"agree": 6, "disagree": 0}, "mean_difference": 0.232, "mean_absolute_difference_as_percent_of_the_mean_size": 5.0, "mean_absolute_difference_in_changes_between_members_as_percent_of_their_mean_size": 4.8}, "RPBE against r²SCAN+rVV10": {"on_each_member's_sign": {"agree": 2, "disagree": 2}, "on_each_pair's_order": {"agree": 5, "disagree": 1}, "mean_difference": -4.27, "mean_absolute_difference_as_percent_of_the_mean_size": 92.6, "mean_absolute_difference_in_changes_between_members_as_percent_of_their_mean_size": 78.5}}}, {"quantity": "the energy of the whole removal from this site, in eV", "methods_and_checks": ["A model of a step in thermal atomic layer etching. Materials and reagents are varied systematically, so this pair needn't be a known or workable etch. Each value is the energy of its equation's right side less the left, so a large positive one is a very unfavourable step. What isn't in square brackets is a gas. Each gas is the one written molecule, though some would condense or form dimers, as those of Al and Ga do strongly. Plane-wave PAW DFT, with no zero-point terms. Learned potentials proposed the structures, r²SCAN+rVV10 converged them, and any other method is a single point on those. RPBE has no dispersion term, so can put a state that dispersion binds, as it does a large adsorbed molecule, far too high. This sort missed our check against whether acetylacetone etches oxide powders continuously, a little or not at all, which tests only an order. Over 9 cases, the energy of an atom's whole removal from one flat face in r²SCAN+rVV10 put 7 of 20 like pairs (35%) in the measured order, where the mark was 75% and chance gives 50%. So these energies alone don't tell which oxides an acid etches. No other acid was tested. Split afterwards, 4 of 6 pairs of one valence were right, but only 3 of the other 14. The likely reason is that these energies lack the entropy of the gas that is used up, and so favour a metal that takes more ligands. With two or more ligands on the atom, one search alone can miss a far lower form. "], "members": [{"member": "bare amorphous Al₂O₃", "note": "[surface] + 3 Hacnac → [vacancy, 3 H] + Al(acnac)₃. Around the vacancy, 1 of the surface's own O has changed site. That state's energy includes this, on which the methods can differ much. Its own record lists a doubt.", "r²SCAN+rVV10": -3.17, "HSE06-D3(BJ)": -2.91, "rev-vdW-DF2": -2.79, "RPBE": -1.85, "ωB97M-V": -3.08}, {"member": "bare bixbyite Y₂O₃(111)", "note": "[surface] + 3 Hacnac → [vacancy, 3 H] + Y(acnac)₃.", "r²SCAN+rVV10": -0.62, "HSE06-D3(BJ)": -0.51, "rev-vdW-DF2": -0.46, "RPBE": -0.48, "ωB97M-V": -0.65}, {"member": "bare hexagonal La₂O₃(0001)", "note": "[surface] + 3 Hacnac → [vacancy, 3 H] + La(acnac)₃. Its own record lists a doubt.", "r²SCAN+rVV10": -0.65, "HSE06-D3(BJ)": -0.6, "rev-vdW-DF2": -0.54, "RPBE": -0.82, "ωB97M-V": -0.81}, {"member": "bare α-Al₂O₃(0001)", "note": "[surface] + 3 Hacnac → [vacancy, 3 H] + Al(acnac)₃. Its own record lists a doubt.", "r²SCAN+rVV10": -2.44, "HSE06-D3(BJ)": -2.1, "rev-vdW-DF2": -2.1, "RPBE": -1.29, "ωB97M-V": -2.36}, {"member": "bare β-Ga₂O₃(010)", "note": "[surface] + 3 Hacnac → [vacancy, 3 H] + Ga(acnac)₃. Around the vacancy, 1 of the surface's own O has changed site. That state's energy includes this, on which the methods can differ much. The whole face can rebuild to a lower form. Its own record lists a doubt.", "r²SCAN+rVV10": -3.58, "HSE06-D3(BJ)": -3.39, "rev-vdW-DF2": -3.12, "RPBE": -2.54, "ωB97M-V": -3.56}], "agreement": {"margin": 0.03, "all methods but RPBE": {"on_each_member's_sign": {"agree": 5, "disagree": 0}, "on_each_pair's_order": {"agree": 9, "disagree": 0, "too_close_to_tell": 1}}, "all methods": {"on_each_member's_sign": {"agree": 5, "disagree": 0}, "on_each_pair's_order": {"agree": 9, "disagree": 0, "too_close_to_tell": 1}}, "HSE06-D3(BJ) against r²SCAN+rVV10": {"on_each_member's_sign": {"agree": 5, "disagree": 0}, "on_each_pair's_order": {"agree": 9, "disagree": 0, "too_close_to_tell": 1}, "mean_difference": 0.19, "mean_absolute_difference_as_percent_of_the_mean_size": 9.1, "mean_absolute_difference_in_changes_between_members_as_percent_of_their_mean_size": 8.6}, "rev-vdW-DF2 against r²SCAN+rVV10": {"on_each_member's_sign": {"agree": 5, "disagree": 0}, "on_each_pair's_order": {"agree": 9, "disagree": 0, "too_close_to_tell": 1}, "mean_difference": 0.29, "mean_absolute_difference_as_percent_of_the_mean_size": 13.9, "mean_absolute_difference_in_changes_between_members_as_percent_of_their_mean_size": 10.9}, "ωB97M-V against r²SCAN+rVV10": {"on_each_member's_sign": {"agree": 5, "disagree": 0}, "on_each_pair's_order": {"agree": 9, "disagree": 0, "too_close_to_tell": 1}, "mean_difference": 0.0, "mean_absolute_difference_as_percent_of_the_mean_size": 3.6, "mean_absolute_difference_in_changes_between_members_as_percent_of_their_mean_size": 7.2}, "RPBE against r²SCAN+rVV10": {"on_each_member's_sign": {"agree": 5, "disagree": 0}, "on_each_pair's_order": {"agree": 9, "disagree": 0, "too_close_to_tell": 1}, "mean_difference": 0.696, "mean_absolute_difference_as_percent_of_the_mean_size": 36.5, "mean_absolute_difference_in_changes_between_members_as_percent_of_their_mean_size": 47.3}}}, {"quantity": "the energy of the whole removal from the bulk crystal, in eV", "methods_and_checks": ["A model of a step in thermal atomic layer etching. Materials and reagents are varied systematically, so this pair needn't be a known or workable etch. Each value is the energy of its equation's right side less the left, so a large positive one is a very unfavourable step. What isn't in square brackets is a gas. Each gas is the one written molecule, though some would condense or form dimers, as those of Al and Ga do strongly. Plane-wave PAW DFT, with no zero-point terms. Learned potentials proposed the structures, r²SCAN+rVV10 converged them, and any other method is a single point on those. RPBE has no dispersion term, so can put a state that dispersion binds, as it does a large adsorbed molecule, far too high. This sort missed our check against whether acetylacetone etches oxide powders continuously, a little or not at all, which tests only an order. Over 9 cases, the energy of an atom's whole removal from one flat face in r²SCAN+rVV10 put 7 of 20 like pairs (35%) in the measured order, where the mark was 75% and chance gives 50%. So these energies alone don't tell which oxides an acid etches. No other acid was tested. Split afterwards, 4 of 6 pairs of one valence were right, but only 3 of the other 14. The likely reason is that these energies lack the entropy of the gas that is used up, and so favour a metal that takes more ligands. With two or more ligands on the atom, one search alone can miss a far lower form. "], "members": [{"member": "bare bixbyite Y₂O₃(111)", "note": "[Y's share of the crystal] + 3 Hacnac → Y(acnac)₃ + 1.5 H₂O. It doesn't depend on the face.", "r²SCAN+rVV10": 0.79, "HSE06-D3(BJ)": 0.89, "rev-vdW-DF2": 0.78, "RPBE": 0.4, "ωB97M-V": 0.72}, {"member": "bare hexagonal La₂O₃(0001)", "note": "[La's share of the crystal] + 3 Hacnac → La(acnac)₃ + 1.5 H₂O. It doesn't depend on the face. Its own record lists a doubt.", "r²SCAN+rVV10": 0.88, "HSE06-D3(BJ)": 0.97, "rev-vdW-DF2": 0.85, "RPBE": 0.28, "ωB97M-V": 0.75}, {"member": "bare α-Al₂O₃(0001)", "note": "[Al's share of the crystal] + 3 Hacnac → Al(acnac)₃ + 1.5 H₂O. It doesn't depend on the face. Its own record lists a doubt.", "r²SCAN+rVV10": 0.48, "HSE06-D3(BJ)": 0.66, "rev-vdW-DF2": 0.47, "RPBE": 0.41, "ωB97M-V": 0.47}, {"member": "bare β-Ga₂O₃(010)", "note": "[Ga's share of the crystal] + 3 Hacnac → Ga(acnac)₃ + 1.5 H₂O. It doesn't depend on the face. Its own record lists a doubt.", "r²SCAN+rVV10": 0.4, "HSE06-D3(BJ)": 0.48, "rev-vdW-DF2": 0.4, "RPBE": 0.38, "ωB97M-V": 0.38}], "agreement": {"margin": 0.03, "all methods but RPBE": {"on_each_member's_sign": {"agree": 4, "disagree": 0}, "on_each_pair's_order": {"agree": 5, "disagree": 0, "too_close_to_tell": 1}}, "all methods": {"on_each_member's_sign": {"agree": 4, "disagree": 0}, "on_each_pair's_order": {"agree": 0, "disagree": 3, "too_close_to_tell": 3}}, "HSE06-D3(BJ) against r²SCAN+rVV10": {"on_each_member's_sign": {"agree": 4, "disagree": 0}, "on_each_pair's_order": {"agree": 6, "disagree": 0}, "mean_difference": 0.112, "mean_absolute_difference_as_percent_of_the_mean_size": 17.6, "mean_absolute_difference_in_changes_between_members_as_percent_of_their_mean_size": 17.7}, "rev-vdW-DF2 against r²SCAN+rVV10": {"on_each_member's_sign": {"agree": 4, "disagree": 0}, "on_each_pair's_order": {"agree": 6, "disagree": 0}, "mean_difference": -0.0125, "mean_absolute_difference_as_percent_of_the_mean_size": 2.0, "mean_absolute_difference_in_changes_between_members_as_percent_of_their_mean_size": 5.1}, "ωB97M-V against r²SCAN+rVV10": {"on_each_member's_sign": {"agree": 4, "disagree": 0}, "on_each_pair's_order": {"agree": 5, "disagree": 0, "too_close_to_tell": 1}, "mean_difference": -0.0575, "mean_absolute_difference_as_percent_of_the_mean_size": 9.0, "mean_absolute_difference_in_changes_between_members_as_percent_of_their_mean_size": 23.4}, "RPBE against r²SCAN+rVV10": {"on_each_member's_sign": {"agree": 4, "disagree": 0}, "on_each_pair's_order": {"agree": 0, "disagree": 3, "too_close_to_tell": 3}, "mean_difference": -0.27, "mean_absolute_difference_as_percent_of_the_mean_size": 42.4, "mean_absolute_difference_in_changes_between_members_as_percent_of_their_mean_size": 117.7}}}]}